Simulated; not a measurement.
{"film": "amorphous In–Zn oxide (In:Zn = 1:2)", "defect": "one H in an oxygen vacancy", "method": "Plane-wave PAW DFT in VASP 6.6.1, with the potentials In_d, Ga_d_GW, Zn, O and H, at 450 eV, in a periodic amorphous cell of about 72 metal atoms, made self-consistent at the one k-point (¼, ¼, ¼). Each run begins with a rough one in PBEsol, which in a charged cell gives a BRMIX warning, as it starts from neutral atoms. Every run is a single point at a structure that r²SCAN relaxed in our DFT code, in a cell that a learned potential had quenched. A defect's structure is a minimum from a search about one site. It needn't be the lowest there, nor its charge the stable one. The cell has one defect for about 100 O, and a uniform background cancels any charge. Its O are matched to the perfect film's by the least movement, which also names any vacant site, and a distance from the defect is from the nearest of that site and its H. r²SCAN and LAK are meta-GGAs, and HSE06 is a screened hybrid. A quadrupole coupling, as NMR sees it, is C_Q = eQV_zz/h, where V_zz is the largest principal value in size of the electric field gradient at the nucleus, with the atoms at rest and no spin. η is that tensor's asymmetry, from 0 to 1, and near 1 the sign of C_Q means little. Q is 2.85783 for ²H, −25.58 for ¹⁷O, 772 for ¹¹⁵In, 107 for ⁷¹Ga and 122 for ⁶⁷Zn, in mb (Pyykkö, Mol. Phys. 116, 1328, 2018), the last good to 8%. The cores are frozen, so their polarisation is left out. The atoms described are any H, any hydroxyl's O, the nearest metal to any H on metal and, where electrons are trapped, the nearby metal or pair of metals whose spheres gain most s electrons in r²SCAN. Beside an H, those must also match the metals that hold the electrons in our DFT code. If that leaves no O or no metal, the most changed one is added, which is that within 4 Å whose 1s level the defect moves most, up or down. In, Ga and Zn count as bonded to O within 2.65, 2.35 and 2.5 Å, and to H within 2.45, 2.2 and 2.25, and H to O within 1.3.", "film's_making": "The film is modelled by 7 cubic, periodic and stoichiometric cells of 156 atoms, with no surface and no hydrogen of their own. A learned potential cooled each from a melt, at 10 K/ps from 1,900 to 700 K, at no pressure. 1 more of this film's cells was dropped for beginning to crystallise. r²SCAN relaxed the cells to zero pressure, though a cube keeps a shear stress of about 1 GPa, and aged them: it put a vacancy (neutral, and +2) or a proton at each O, or a hydride beside each metal atom, relaxed, undid that and relaxed again, and kept any form that was over 0.04 eV lower with no O–O or metal–metal bond. A wider search can still find lower ones. A sputtered or ALD film isn't made so, and its structure may differ.", "known_errors": "Against PySCF's r²SCAN with all electrons in 11 small molecules, the gradients at In, Ga and Zn were on average 10 to 12% too small with the usual potentials, and 2 to 4% with semicore ones, which free the next s and p shells. With either they were about 4% too small at O, and 3% too large at H. In four cells of amorphous InGaZnO₄, semicore potentials raised In's by 10%, Ga's by 9% and Zn's by 4%. No value here is corrected for that. In five defects' cells with the usual potentials, a cutoff of 600 eV or four k-points moved an element's in r²SCAN by under 1% on average. No larger cell was tried, and no second code has repeated a film.", "lab_check": "Against seven measured couplings of Zn, Ga and O in crystalline oxides and hydroxides, r²SCAN's median miss was 20%, which misses our bar of 15%, LAK's 20% and HSE06's 18%. r²SCAN's were 20 to 26% too small at three Ga, 43% at the one Zn, and up to 17% too large at three O. With semicore potentials, which we tried afterwards, its median miss was 18%. We found none at In or H, or in a film.", "series": "Quadrupole couplings: single H atoms in oxygen vacancies in amorphous In–Zn oxide (In:Zn = 1:2)", "cell": {"name": "cell 4, site 146", "atoms_with_no_defect": "In24 Zn48 O84", "side_Å": 12.48, "film's_density_g/cm³": 6.17}, "charge": "+1", "hydrogen_is": "H on metal", "metals_about_the_vacant_site_in_the_perfect_film": "In2Zn", "atoms_within_4_Å_of_the_defect_or_described_below,_by_their_numbers_in_this_cell,_xyz_in_Å": "the vacant site: 0.21 -0.17 -0.35; H 155: 0.00 0.00 0.00; Zn 66: 1.09 1.10 0.54; In 13: -1.44 0.60 -1.07; In 20: 0.49 -2.37 0.34; O 138: -1.21 -2.21 -0.85; O 127: 2.38 1.57 -0.82; O 92: 2.47 -1.87 -0.32; O 128: 1.91 0.48 2.16; O 153: -0.27 1.76 -2.54; O 136: -2.92 -0.28 0.37; O 145: 0.63 2.83 1.28; In 17: 3.28 -0.24 -1.41; O 115: 0.61 -2.20 2.41; O 82: -2.34 2.42 -0.50; O 116: -2.27 -0.37 -2.75; Zn 27: 1.76 1.90 -2.71; Zn 32: -2.84 -0.79 2.21; Zn 67: -1.12 3.53 0.56; O 142: 2.51 0.29 -3.35; Zn 70: -3.20 -2.09 -0.45; In 8: -1.47 -2.48 -2.93; O 77: -0.01 -1.51 -4.02; Zn 51: 1.89 -1.49 -3.70; Zn 42: 1.96 -1.02 3.32", "nuclei": [{"nucleus": "²H of atom 155", "is": "an H on metal", "neighbours_(and_how_many_O_each_metal_has)": "Zn at 1.64 Å (3 O), In at 1.89 Å (4 O), In at 2.45 Å (4 O); nearest O at 2.66 and 2.93 Å", "C_Q_MHz": {"r²SCAN": 0.052, "LAK": 0.053, "HSE06": 0.053}, "η": {"r²SCAN": 0.79, "LAK": 0.79, "HSE06": 0.8}}, {"nucleus": "¹⁷O of atom 138", "is": "the most changed O within 4 Å", "neighbours_(and_how_many_O_each_metal_has)": "Zn at 2.03 Å (4 O), In at 2.09 Å (4 O), In at 2.11 Å (5 O)", "from_the_defect_Å": 2.53, "in_the_perfect_film": "Zn at 1.96 Å (4 O), In at 2.07 Å (5 O), In at 2.14 Å (5 O)", "moved_from_there_Å": 0.45, "in_the_perfect_film_in_r²SCAN": {"C_Q_MHz": 5.29, "η": 0.45}, "C_Q_MHz": {"r²SCAN": -5.44, "LAK": -5.11, "HSE06": -5.77}, "η": {"r²SCAN": 0.93, "LAK": 0.94, "HSE06": 0.89}}, {"nucleus": "⁶⁷Zn of atom 66", "is": "the nearest metal to an H on metal", "neighbours": "O at 1.92, 1.93 and 1.94 Å; H at 1.64 Å; nearest metal In at 2.92 Å", "from_the_defect_Å": 1.64, "in_the_perfect_film": "O at 1.88, 1.94, 1.95 and 1.96 Å; nearest metal In at 2.87 Å", "moved_from_there_Å": 0.13, "in_the_perfect_film_in_r²SCAN": {"C_Q_MHz": 18.9, "η": 0.69}, "C_Q_MHz": {"r²SCAN": -10.1, "LAK": 10.1, "HSE06": -10.1}, "η": {"r²SCAN": 0.99, "LAK": 0.99, "HSE06": 0.99}}], "other_atoms_within_4_Å": {"columns": "the atom (and its neighbours), its distance from the defect in Å, C_Q in MHz in the perfect film in r²SCAN, the same here in r²SCAN, LAK and HSE06, and η here in r²SCAN", "rows": ["In 13 (4 O and 1 H, was 5 O) 1.89 124 -78 -76 -82 0.23", "In 20 (4 O and 1 H, was 5 O) 2.33 -235 160 160 172 0.52", "O 127 (InZn3) 2.82 -1.40 -1.25 -1.26 -1.22 0.64", "O 92 (In2Zn2) 2.83 2.35 3.30 3.14 3.48 0.42", "O 128 (InZn3) 2.93 2.23 2.29 -2.17 2.43 0.98", "O 153 (InZn3) 2.95 -2.80 2.75 2.61 2.87 0.83", "O 136 (InZn3) 2.96 2.47 2.94 2.72 3.06 0.56", "O 145 (InZn3) 3.17 2.88 2.87 2.73 3.00 0.85", "In 17 (5 O) 3.25 100 144 141 155 0.58", "O 115 (InZn3) 3.33 -2.55 -3.75 -3.56 -3.97 0.61", "O 82 (InZn3) 3.41 2.11 2.24 2.07 2.36 0.62", "O 116 (In2Zn2) 3.46 1.94 1.74 1.71 1.80 0.75", "Zn 27 (4 O) 3.50 -18.0 -23.4 -23.5 -24.5 0.20", "Zn 32 (4 O, was 3 O) 3.69 52.1 43.6 44.6 44.4 0.08", "Zn 67 (4 O) 3.75 18.4 19.0 19.4 19.4 0.19", "O 142 (InZn2, was In2Zn2) 3.81 3.14 3.41 3.24 3.58 0.72", "Zn 70 (4 O) 3.84 17.9 19.1 19.4 19.2 0.71", "In 8 (5 O) 3.85 225 162 161 172 0.65", "O 77 (In2Zn, was In2Zn2) 3.92 -3.17 3.94 3.76 4.09 0.94", "Zn 51 (4 O) 3.97 30.5 32.4 33.0 32.8 0.38", "Zn 42 (4 O) 3.99 20.3 -22.9 -23.2 -23.9 0.86"]}, "run_times": ["r²SCAN ground state, with core levels and field gradients, in VASP, 2 runs (156 atoms): 523 to 675 s each on 16 vCPUs (AMD EPYC).", "LAK ground state, with core levels and field gradients, in VASP (156 atoms): 1,558 s on 16 vCPUs (Intel Xeon).", "HSE06 ground state, with core levels and field gradients, in VASP (156 atoms): 2,573 s on 16 vCPUs (Intel Xeon)."]}